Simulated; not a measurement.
{"formula": "Cu2PuBr6", "space_group": "P2_1/c", "property": "Bader charges", "method": {"name": "r²SCAN+U+rVV10 (U = 3 eV on Cu), with Bader's analysis of the density", "program": "our DFT code", "known_error": "In our tests on over 100 crystals, our DFT code's and VASP's mean charges of an element differed by 0.01 e in the median, and by about 0.3 e at most, in perchlorates, where our DFT code's match a calculation with all the electrons."}, "notes": ["A Bader charge is not an oxidation state: in a salt it's usually smaller, and in an alloy it also counts how the atoms share the space.", "Our own script averages the atoms' charges, and gives any maximum of the density on a bond between two like atoms of a non-metal or metalloid to those atoms.", "The values leave out spin–orbit coupling.", "The remaining notes are on the crystal's structure and ground state.", "A partly filled 5f shell has several states in r²SCAN, and a calculation can end in one that is up to 0.1 eV per atom above the lowest, with another gap and another ranking of the magnetic orders.", "r²SCAN puts the filled 5f levels of plutonium too high and the empty ones too low, so the real gap may be much wider than r²SCAN's, as it was by 1.5 to 2 eV in our tests of three dioxides.", "r²SCAN+U+rVV10 can choose the wrong magnetic order, or give one to a crystal that really has none."], "caution": "The crystal's structure or ground state is in some doubt; see the notes after the results.", "values": {"mean_charges_e": {"Cu": 0.54, "Pu": 2.01, "Br": -0.52}, "mean_basin_volumes_Å3": {"Cu": 15.3, "Pu": 19.2, "Br": 33.8}}, "structure": {"cell": {"a": 6.433, "b": 6.732, "c": 13.167, "beta": 117.53}, "sites": [["Cu", "4e", 0.5493, 0.1541, 0.1548], ["Pu", "2a", 0, 0, 0], ["Br", "4e", 0.0644, 0.6786, 0.3274], ["Br", "4e", 0.2492, 0.1672, 0.4995], ["Br", "4e", 0.4162, 0.6813, 0.6627]], "relaxed_in": "r²SCAN+U+rVV10 (U = 3 eV on Cu)", "starting_structure": "a calculated one from the Alexandria database"}, "ground_state": {"method": "r²SCAN+U+rVV10", "program": "our DFT code", "energy_above_hull_meV_per_atom": 6, "magnetic_order": "ferromagnetic", "kind_of_order_is_decided_in_this_method": false}, "notes_on_the_results": {"notes": ["The remaining notes are on the crystal's structure and ground state.", "The crystal's relaxation moved far from the starting structure.", "The crystal's strongest bonds, judged by their lengths, formed chains before its relaxation, and now form a three-dimensional network.", "The ground state's moments on plutonium are the spins alone, without the orbital moments that spin–orbit coupling brings. The real moments on plutonium, and their order, may be quite different, or they may vanish.", "The magnetic order is undecided, since the lowest states are too close to rank with confidence.", "The gap depends on the order: in r²SCAN+U+rVV10 and on the same k-points, another state, with opposed spins and no net moment, has a gap that is 0.08 eV wider."]}, "run_times": {"this_property": ["Our DFT code, r²SCAN+U+rVV10 single point with Bader charges (18 atoms, 96 k-points, spin-polarised): 3.0 min on 16 vCPUs (Intel Xeon)."]}}